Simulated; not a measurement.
{"formula": "PbTiF5", "space_group": "C2/c", "property": "relaxed structure and formation energy", "method": {"name": "r²SCAN+U (U = 1.4 eV on Ti)", "program": "dft", "known_error": "On oxides and halides with a U in our tests, it missed measured formation enthalpies by 0.03 eV per atom and volumes by 1% on average. Its competing phases and elements may have used any of our builds. Put on one zero, their energies agreed within 0.13 meV per atom in nine of ten, but about one magnetic run in fifty ended in another state."}, "notes": ["The values with spin–orbit coupling rest on a further run, with no atom moved and the spins started along c. All the others leave it out. In our tests on four compounds of Pb, formation energies lay 0.12 eV per atom below measured enthalpies on average without the coupling, and 0.03 below with it.", "The hull is built from a list of measured and predicted phases of these elements, in the same method. Most of those were relaxed by a learned potential and then loosely by DFT, which in a few left the potential's cell as it was.", "The energies of the metals with a U, and of O₂, F₂ and Cl₂, each have a shift that is fitted to measured formation enthalpies.", "In our tests on fluorides of Cr and Co, the method favoured the metal's higher valence by about 0.2 eV per metal atom, which bears on the energy above the hull.", "A label such as F1 counts that element's sites, in the structure's order.", "The formation energy is relative to fcc Pb, Ti's fitted energy and F₂'s fitted energy.", "Our list of phases has no other structure of this formula, so none was compared.", "In our tests on five chlorides and bromides, the gap in r²SCAN with a U was up to 1.5 eV too narrow. We have tested no fluoride, whose gap may be several eV too narrow.", "With spin–orbit coupling a gap in r²SCAN+U is usually too narrow, so it needn't be nearer the real one than the gap without.", "r²SCAN+U can choose the wrong magnetic order, or give one to a crystal that really has none.", "A U can give moments to a compound with one d electron that really has none, as it does the metal SrVO₃, and VO₂, whose ions really pair."], "caution": "Some of these results are doubtful; see the notes after them.", "values": {"formation_energy_eV_per_atom": -3.204, "energy_above_hull_meV_per_atom": 9, "band_gap_eV": 2.26, "gap_is_direct": false, "least_direct_gap_eV": 2.29, "density_g_per_cm3": 4.9, "volume_Å3_per_atom": 16.96, "magnetic_order": "antiferromagnetic", "kind_of_order_is_decided_in_this_method": true, "net_moment_μB_per_formula_unit": 0.0, "formation_energy_with_spin_orbit_eV_per_atom": -3.149, "band_gap_with_spin_orbit_eV": 2.13, "dimensions_of_bonding": 3, "is_polar": false, "nearest_neighbours_Å": {"Ti–F": 1.9, "Pb–F": 2.41}, "neighbours": {"Pb": "7 F at 2.41 to 2.74 Å [distorted PbF₇ pentagonal bipyramid]", "Ti": "6 F (2 at 1.90, 2 at 2.03 and 2 at 2.05 Å) [TiF₆ octahedron, angles 85 to 95°]", "F1": "2 Ti at 2.05 Å (153° apart) and 1 Pb at 2.74 Å", "F2": "1 Ti at 2.03 Å and 2 Pb at 2.41 and 2.60 Å", "F3": "1 Ti at 1.90 Å and 1 Pb at 2.43 Å (Ti–F–Pb 169°)"}, "shortest_distances_of_other_pairs_Å": {"Pb–Ti": 3.78, "Ti–Ti": 3.98}, "lowest_mixture_of_other_formulas": [{"formula": "Pb5Ti3F19", "space_group": "Fmm2", "share_of_atoms": 0.771, "formation_energy_eV_per_atom": -3.075, "structure_is_from": "the Materials Project"}, {"formula": "TiF3", "space_group": "C2/c", "share_of_atoms": 0.229, "formation_energy_eV_per_atom": -3.682, "structure_is_from": "the Materials Project"}], "energy_above_that_mixture_meV_per_atom": 9}, "structure": {"cell": {"a": 9.381, "b": 6.939, "c": 7.96, "beta": 113.61}, "sites": [["Pb", "4e", 0, 0.4625, 0.25], ["Ti", "4a", 0, 0, 0], ["F", "4e", 0, 0.0682, 0.25], ["F", "8f", -0.0105, 0.2881, 0.9558], ["F", "8f", 0.2204, -0.0129, 0.6022]], "relaxed_in": "r²SCAN+U (U = 1.4 eV on Ti)", "before_relaxation": {"source": "a calculated one from the Alexandria database", "space_group": "C2/c", "cell": {"a": 9.556, "b": 7.006, "c": 8.032, "beta": 114.18}, "sites": [["Pb", "4e", 0, 0.461, 0.25], ["Ti", "4a", 0, 0, 0], ["F", "4e", 0, 0.068, 0.25], ["F", "8f", 0.0049, 0.2875, 0.967], ["F", "8f", 0.2188, 0.0085, 0.6084]]}}, "notes_on_the_results": {"notes": ["DFT reaches this structure both by itself and after a learned potential has taken the relaxation's first steps. No distortion of lower symmetry was looked for, except any that an order of spins or orbitals brings, so the crystal may be unstable against one.", "Through its 7 F, Pb shares edges with 2 Pb and 2 Ti, and corners with 4 Ti. Through its 6 F, Ti shares edges with 2 Pb, and corners with 4 Pb and 2 Ti (Ti–F–Ti 153°).", "In rougher runs, whose k-points may differ, another magnetic order lies only 2.1 meV per Ti above the one that is given, and has a gap in r²SCAN+U that is about 0.4 eV narrower.", "Occupations of the d shells' natural orbitals, out of 1 for each spin, with U = 1.4 eV on Ti: Ti, majority 0.99, 0.21, 0.14, 0.11, 0.10 and minority 0.19, 0.15, 0.09 × 2, 0.06.", "The electrons with a U may settle in several states, and this is the lowest that a search found in this cell.", "The band gap is indirect, from the zone-boundary point k = (0.5, 0.5, −0.5) to the zone-boundary point k = (0.5, 0.5, 0). The least direct gap lies at the zone-boundary point k = (0.5, 0.5, −0.5). Here k is in the reciprocal axes of the conventional cell."]}, "run_times": {"relaxation_and_ground_state": ["The learned potential PET-MAD, first guess at the structure, which DFT may not use (14 atoms): 13 s on 4 vCPUs (AMD EPYC).", "r²SCAN+U single point, 16 runs: from 7 s (14 atoms, 30 k-points, light settings) to 41 s (28 atoms, 15 k-points, spin-polarised, light settings) on 4 vCPUs (Intel Xeon), summing to 5.2 min.", "r²SCAN+U single point, 4 runs (spin-polarised): from 10 s (28 atoms, 18 k-points, light settings) to 26 s (14 atoms, 192 k-points) on 16 vCPUs (Intel Xeon), summing to 77 s.", "r²SCAN+U search for the lowest filling of the orbitals, 3 runs (14 atoms, spin-polarised, light settings): from 14 s to 2.6 min (both of those: 15 k-points) on 4 vCPUs (Intel Xeon), summing to 4.2 min.", "r²SCAN+U relaxation, 2 runs (14 atoms, spin-polarised, 7 steps): 17 s (30 k-points) and 25 s (45 k-points) on 16 vCPUs (Intel Xeon).", "r²SCAN+U single point with band energies, 4 runs (14 atoms, spin-polarised): from 13 s (30 k-points, bands at 16 k-points) to 48 s (192 k-points, bands at 118 k-points) on 16 vCPUs (Intel Xeon), summing to 2.0 min.", "r²SCAN+U+SOC single point with band energies, 2 runs (14 atoms, 30 k-points): 16 s (bands at 16 k-points) and 25 s (with a search for the band edges over many further k-points) on 16 vCPUs.", "Together these used 1.9 vCPU-hours."]}}